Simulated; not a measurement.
{"formula": "VPt3", "space_group": "I4/mmm", "property": "altermagnetism and spin splitting", "method": {"name": "r²SCAN", "program": "dft", "known_error": "Its classing of a given order agreed with a second analysis for all 137 antiferromagnets in our tests, so it is as sure as the calculated order and structure."}, "notes": ["The values leave out spin–orbit coupling.", "The remaining notes are on the crystal's structure and ground state.", "r²SCAN can give a metal moments that are too large, or that the real one lacks, and can choose the wrong order."], "structure": {"cell": {"a": 3.861, "c": 7.904}, "sites": [["V", "2a", 0, 0, 0], ["Pt", "2b", 0, 0, 0.5], ["Pt", "4d", 0, 0.5, 0.25]], "relaxed_in": "r²SCAN", "starting_structure": "a measured one from the Crystallography Open Database"}, "values": {"is_altermagnet": false, "largest_spin_moment_within_a_sphere_μB": 1.36}, "measured": ["Measured on VPt3 (phase not stated): ordered moment 1 μB (for V, 1.7 K, atomically ordered)."], "ground_state": {"method": "r²SCAN", "program": "dft", "energy_above_hull_meV_per_atom": 0, "magnetic_order": "antiferromagnetic"}, "notes_on_the_results": {"notes": ["In the calculated order, spins are opposed in all of the V–V pairs at 3.86 Å and in half at 4.80 Å. The real crystal's pattern can be another.", "It isn't an altermagnet, since a translation takes one spin's atoms to the other's, which makes the two spins' bands the same at every k-point. None of the orders that were searched is one."]}}